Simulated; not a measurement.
{"formula": "InPS4", "space_group": "I-4", "property": "relaxed structure and ground state", "method": {"name": "r²SCAN", "program": "ABINIT 10.8.3", "in_general": "The crystal is relaxed with density functional theory in ABINIT, a plane-wave PAW code, using r²SCAN, a meta-GGA functional, with spin. DFT starts from a learned potential's guess (PET-MAD or PET-OMat) where that lies near the starting structure, and from the starting structure too where the guess goes far. A few collinear magnetic orders are tried wherever a moment survives, and the relaxation keeps the starting symmetry unless such an order lowers it. All this is at 0 K, for perfectly ordered crystals, without zero-point energy, spin–orbit coupling, a Hubbard U or long-range dispersion forces. ABINIT's PAW files are the JTH set, which was made with PBE."}, "values": {"volume_Å3_per_atom": 25.03, "density_g_per_cm3": 3.03, "formation_energy_eV_per_atom": -0.489, "band_gap_eV": 2.85, "least_direct_gap_eV": 2.92, "magnetic_order": "none"}, "structure": {"cell": {"a": 5.772, "c": 9.016}, "sites": [["In", "2a", 0, 0, 0], ["P", "2c", 0, 0.5, 0.25], ["S", "8g", 0.1953, 0.2695, 0.3695]], "relaxed_in": "r²SCAN", "starting_structure": "a measured one from the Crystallography Open Database", "before_relaxation": {"space_group": "I-4", "cell": {"a": 5.623, "c": 9.058}, "sites": [["In", "2a", 0, 0, 0], ["P", "2c", 0, 0.5, 0.25], ["S", "8g", 0.1943, 0.2611, 0.3698]]}}, "measured": ["Measured at an unlisted temperature: a = 5.623 Å and c = 9.058 Å (Diehl and Carpentier, Acta Crystallographica B 34, 1097, 1978; COD 2106498). The relaxed volume is 4.9% larger. In the measured cell, the relaxed fractional coordinates put every atom within 0.05 Å of its measured place."], "notes_on_the_results": {"notes": ["Relaxed InPS₄: space group I-4, 6 atoms in the primitive cell, 25.03 Å³ per atom, 3.03 g/cm³", "Neighbours: In has 4 S at 2.50 Å [InS₄ tetrahedron, angles 103 to 124°]. P has 4 S at 2.05 Å. S has 1 P at 2.05 Å and 1 In at 2.50 Å (P–S–In 107°).", "Formation energy: −0.489 eV per atom, from fcc In (space group Fm-3m), black P (space group Cmce; measured enthalpies start from red P or else from white P, which lies higher) and orthorhombic S₈ (space group Fddd).", "Magnetism: no moments survive from a start with parallel spins.", "Band gap (r²SCAN): 2.85 eV, indirect, from the zone-boundary point k = (0.5, 0.5, 0) to Γ. The least direct gap is 2.92 eV, at the zone-boundary point k = (0.5, 0.5, 0). Here k is in the reciprocal axes of the conventional cell."]}, "run_times": {"this_calculation": ["ABINIT, r²SCAN single point, 2 runs (6 atoms): 50 s (32 k-points, spin-polarised, light settings) and 56 s (5×5×5 k-mesh) on 16 vCPUs (AMD EPYC).", "The learned potential PET-OMat, finite-difference Hessian to precondition DFT's relaxation (6 atoms): 12 s on 4 vCPUs (Intel Xeon).", "ABINIT, r²SCAN relaxation (6 atoms, 32 k-points, 3 steps): 3.0 min on 16 vCPUs (AMD EPYC).", "ABINIT, r²SCAN single point with band energies (6 atoms, 4×4×4 k-mesh, bands at 94 k-points): 82 s on 16 vCPUs (AMD EPYC).", "Together these used 98 vCPU-minutes."]}}